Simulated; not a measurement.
{"formula": "La2Ag3ZnSn4", "space_group": "P-4m2", "property": "Mössbauer parameters", "of": {"nucleus": "119Sn"}, "method": {"name": "r²SCAN", "program": "dft", "known_error": "In our tests its isomer shifts missed 27 measured ones by 0.12 mm/s on average, and its splittings were typically a quarter off, and too large for tin(II)."}, "notes": ["The parameters are for atoms at rest. Velocities are for the γ ray of 23.87 keV. The splitting has the sign of eQVzz, for the excited level's tabulated quadrupole moment Q of −132 mb (Stone, IAEA, INDC(NDS)-0833, 2021). A site's number counts its element's sites in the structure's order.", "The isomer shift is against CaSnO₃ or SnO₂, from the density at the nucleus by a straight line that is fitted to the measured shifts of 27 sites. How well it ranks similar crystals hasn't been tested.", "Spin–orbit coupling is left out, which can move the gradients at and beside Sn. In our tests it moved some heavy elements' by next to nothing, and Bi's in Bi₂Se₃ by over half."], "structure": {"cell": {"a": 4.556, "c": 11.731}, "sites": [["La", "2g", 0, 0.5, 0.2405], ["Ag", "1a", 0, 0, 0], ["Ag", "2g", 0, 0.5, 0.6414], ["Zn", "1b", 0.5, 0.5, 0], ["Sn", "1c", 0.5, 0.5, 0.5], ["Sn", "1d", 0, 0, 0.5], ["Sn", "2g", 0, 0.5, 0.8674]], "relaxed_in": "r²SCAN", "starting_structure": "a calculated one from the Alexandria database"}, "values": {"sites": {"Sn1": {"isomer_shift_mm_per_s": 2.11, "quadrupole_splitting_mm_per_s": 1.39, "Vzz_1e21_V_per_m2": -16.8, "asymmetry": 0, "Vzz_axis": "along c"}, "Sn2": {"isomer_shift_mm_per_s": 2.12, "quadrupole_splitting_mm_per_s": 1.46, "Vzz_1e21_V_per_m2": -17.6, "asymmetry": 0, "Vzz_axis": "along c"}, "Sn3": {"isomer_shift_mm_per_s": 1.72, "quadrupole_splitting_mm_per_s": 0.27, "Vzz_1e21_V_per_m2": -2.99, "asymmetry": 0.73, "Vzz_axis": "at right angles to c"}}, "mean_isomer_shift_mm_per_s": 1.92}, "ground_state": {"method": "r²SCAN", "program": "dft", "energy_above_hull_meV_per_atom": 25, "magnetic_order": "none"}, "notes_on_the_results": {"notes": ["By Löwdin's projections, Sn1's valence shell holds 1.53 s and 2.95 p electrons, of which the p orbital along the axis of Vzz holds 1.19 electrons, and the two across it 0.88 each on average; Sn2's valence shell holds 1.53 s and 2.95 p electrons, of which the p orbital along the axis of Vzz holds 1.19 electrons, and the two across it 0.88 each on average; Sn3's valence shell holds 1.49 s and 3.50 p electrons, of which the p orbital along the axis of Vzz holds 1.16 electrons, and the two across it 1.17 each on average. These counts move charge from anions to cations, so they compare only between sites with like neighbours, and to about 0.03 electron. In our tests such counts followed large changes of a gradient, but not always those of about 10%. In a few test crystals an s electron was worth about +3.6 mm/s of shift, and a p electron −0.4."]}, "run_times": {"this_property": ["r²SCAN single point with electric field gradients, 2 runs (10 atoms): 21 s (768 k-points) and 36 s (1,620 k-points) on 16 vCPUs (AMD EPYC).", "r²SCAN single point (10 atoms, 384 k-points): 57 s on 4 vCPUs (AMD EPYC).", "Together these used 19 vCPU-minutes."]}}